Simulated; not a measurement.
{"formula": "Sc3NiCu2Al3", "space_group": "P-62m", "property": "relaxed structure and formation energy", "method": {"name": "r²SCAN", "program": "dft", "known_error": "On alloys and other crystals with few anions or none in our tests, it missed measured formation enthalpies by 0.05 eV per atom and volumes by 1.5% on average. Its competing phases and elements may have used one too. Put on one zero, their energies agreed within 0.13 meV per atom in nine of ten, but about one magnetic run in fifty ended in another state."}, "notes": ["A learned potential took the relaxation's first steps, and DFT finished it. No distortion of lower symmetry was looked for, except any that an order of spins or orbitals brings, so the crystal may be unstable against one.", "The hull is built from a list of measured and predicted phases of these elements, in the same method. Most of those were relaxed by a learned potential and then loosely by DFT, which in a few left the potential's cell as it was.", "In our tests the cohesive energies of 22 transition metals missed by 0.4 eV per atom on average, and a compound carries its elements' errors in proportion.", "The states at the Fermi level are averaged over about 0.1 eV.", "The formation energy is relative to hcp Sc (ferromagnetic in r²SCAN, unlike the real metal; the moments lower that metal by about 40 meV per Sc atom), ferromagnetic fcc Ni, fcc Cu and fcc Al.", "Our list of phases has no other structure of this formula, so none was compared."], "structure": {"cell": {"a": 6.943, "c": 3.498}, "sites": [["Sc", "3f", 0.4089, 0, 0], ["Ni", "1a", 0, 0, 0], ["Cu", "2d", "1/3", "2/3", 0.5], ["Al", "3g", 0.7531, 0, 0.5]], "relaxed_in": "r²SCAN", "before_relaxation": {"source": "a calculated one from the Open Quantum Materials Database", "space_group": "P-62m", "cell": {"a": 6.898, "c": 3.604}, "sites": [["Sc", "3f", 0.4086, 0, 0], ["Ni", "1a", 0, 0, 0], ["Cu", "2d", "1/3", "2/3", 0.5], ["Al", "3g", 0.7542, 0, 0.5]]}}, "values": {"formation_energy_eV_per_atom": -0.553, "energy_above_hull_meV_per_atom": 0, "cohesive_energy_eV_per_atom": 4.48, "band_gap_eV": 0.0, "states_at_fermi_level_per_eV_per_atom": 0.52, "unenhanced_sommerfeld_coefficient_mJ_per_K2_per_mol_of_atoms": 1.24, "density_g_per_cm3": 4.57, "volume_Å3_per_atom": 16.23, "magnetic_order": "none", "dimensions_of_bonding": 3, "is_polar": false, "nearest_neighbours_Å": {"Ni–Al": 2.45, "Cu–Al": 2.67, "Sc–Cu": 2.73}, "neighbours": {"Sc": "4 Cu at 2.73 Å, 1 Ni at 2.84 Å, 6 Al (2 at 2.96 and 4 at 3.03 Å) and 2 Sc at 3.50 Å", "Ni": "6 Al at 2.45 Å and 3 Sc at 2.84 Å", "Cu": "3 Al at 2.67 Å and 6 Sc at 2.73 Å", "Al": "2 Ni at 2.45 Å, 2 Cu at 2.67 Å, 6 Sc (2 at 2.96 and 4 at 3.03 Å) and 2 Al at 2.97 Å"}, "shortest_distances_of_other_pairs_Å": {"Ni–Ni": 3.5, "Cu–Cu": 3.5}, "lowest_mixture_of_other_formulas": [{"formula": "ScCuAl", "space_group": "P-62m", "share_of_atoms": 0.667, "formation_energy_eV_per_atom": -0.493, "structure_is_by_analogy": true}, {"formula": "ScNiAl", "space_group": "Pnma", "share_of_atoms": 0.333, "formation_energy_eV_per_atom": -0.648, "structure_is_from": "our own calculations"}], "energy_above_that_mixture_meV_per_atom": -9}, "notes_on_the_results": {"notes": ["The relaxed crystal is itself among the listed phases, one from OQMD.", "No lower state came from starting with parallel or opposed spins."]}, "run_times": {"relaxation_and_ground_state": ["The learned potential PET-OMat, first guess at the structure, which DFT may not use (9 atoms): 6 s on 4 vCPUs (Intel Xeon).", "r²SCAN single point, 9 runs: from 11 s (9 atoms, 250 k-points, light settings) to 46 s (18 atoms, 5×5×5 k-mesh, spin-polarised, light settings) on 4 vCPUs (AMD EPYC), summing to 3.7 min.", "r²SCAN single point, 3 runs (18 atoms, 180 k-points, spin-polarised, light settings): 25 to 32 s each on 16 vCPUs (AMD EPYC), summing to 82 s.", "r²SCAN relaxation (9 atoms, 297 k-points, 6 steps): 35 s on 4 vCPUs (AMD EPYC).", "r²SCAN relaxation (9 atoms, 686 k-points, 7 steps): 16 s on 16 vCPUs (AMD EPYC).", "r²SCAN single point with band energies (9 atoms, 396 k-points, bands at 158 k-points): 11 s on 16 vCPUs (AMD EPYC).", "Together these used 47 vCPU-minutes."]}}